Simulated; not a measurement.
{"formula": "Cu2ZrTeSe2", "space_group": "C2/m", "property": "relaxed structure and formation energy", "method": {"name": "r²SCAN", "program": "dft", "known_error": "On compounds other than oxides and halides in our tests, it missed measured formation enthalpies by 0.06 eV per atom and volumes by 1.6% on average. Its competing phases and elements may have used any of our builds. Put on one zero, their energies agreed within 0.13 meV per atom in nine of ten, but about one magnetic run in fifty ended in another state."}, "notes": ["A learned potential took the relaxation's first steps, and DFT finished it. No distortion of lower symmetry was looked for, except any that an order of spins or orbitals brings, so the crystal may be unstable against one.", "The values with spin–orbit coupling rest on a further run, with no atom moved. All the others leave it out.", "The hull is built from a list of measured and predicted phases of these elements, in the same method. Most of those were relaxed by a learned potential and then loosely by DFT, which in a few left the potential's cell as it was.", "In our tests the cohesive energies of 22 transition metals missed by 0.4 eV per atom on average, and a compound carries its elements' errors in proportion.", "A label such as Cu1 counts that element's sites, in the structure's order.", "Our list of phases has no other structure of this formula, so none was compared.", "r²SCAN puts Cu's and Ag's filled d levels too high, so such a compound's gap is typically 0.6 to 1.1 eV too narrow, and can close."], "caution": "Some of these results are doubtful; see the notes after them.", "values": {"formation_energy_eV_per_atom": -0.785, "energy_above_hull_meV_per_atom": 40, "cohesive_energy_eV_per_atom": 4.25, "band_gap_eV": 0.24, "gap_is_direct": false, "least_direct_gap_eV": 0.35, "density_g_per_cm3": 6.27, "volume_Å3_per_atom": 22.25, "magnetic_order": "none", "formation_energy_with_spin_orbit_eV_per_atom": -0.782, "band_gap_with_spin_orbit_eV": 0.23, "least_direct_gap_with_spin_orbit_eV": 0.34, "dimensions_of_bonding": 3, "is_polar": false, "nearest_neighbours_Å": {"Cu–Se": 2.4, "Cu–Te": 2.55, "Zr–Se": 2.66}, "neighbours": {"Cu1": "2 Se at 2.40 and 2.53 Å, 2 Te at 2.55 Å, 1 Cu at 2.64 Å and 2 Zr at 2.99 Å [CuSe₂Te₂ tetrahedron, angles 101 to 117°]", "Cu2": "3 Se (1 at 2.45 and 2 at 2.61 Å), 2 Cu at 2.54 Å, 1 Te at 2.56 Å and 1 Zr at 2.84 Å [CuSe₃Te tetrahedron, angles 98 to 120°]", "Zr": "5 Se (2 at 2.66, 2 at 2.89 and 1 at 2.93 Å), 1 Te at 2.79 Å and 3 Cu (1 at 2.84 and 2 at 2.99 Å) [ZrSe₅Te octahedron, uneven bonds, angles 78 to 102°]", "Te": "3 Cu (2 at 2.55 and 1 at 2.56 Å) and 1 Zr at 2.79 Å", "Se1": "2 Cu at 2.40 and 2.53 Å and 2 Zr at 2.66 Å", "Se2": "3 Cu (1 at 2.45 and 2 at 2.61 Å) and 3 Zr (2 at 2.89 and 1 at 2.93 Å)"}, "shortest_distances_of_other_pairs_Å": {"Zr–Zr": 3.94}, "lowest_mixture_of_other_formulas": [{"formula": "ZrSe2", "space_group": "P-3m1", "share_of_atoms": 0.5, "formation_energy_eV_per_atom": -1.577, "structure_is_from": "the Materials Project"}, {"formula": "Cu7Te4", "space_group": "P-3m1", "share_of_atoms": 0.458, "formation_energy_eV_per_atom": -0.081, "structure_is_from": "OQMD"}, {"formula": "Cu", "share_of_atoms": 0.042}], "energy_above_that_mixture_meV_per_atom": 40}, "structure": {"cell": {"a": 19.488, "b": 3.943, "c": 6.998, "beta": 96.8}, "sites": [["Cu", "4i", 0.0449, 0, 0.157], ["Cu", "4i", 0.2867, 0, 0.5646], ["Zr", "4i", 0.3506, 0, 0.9504], ["Te", "4i", 0.4189, 0, 0.6216], ["Se", "4i", 0.0852, 0, 0.846], ["Se", "4i", 0.2468, 0, 0.2198]], "relaxed_in": "r²SCAN", "before_relaxation": {"source": "a calculated one from the Open Quantum Materials Database", "space_group": "C2/m", "cell": {"a": 19.519, "b": 3.938, "c": 6.982, "beta": 96.4}, "sites": [["Cu", "4i", 0.045, 0, 0.1553], ["Cu", "4i", 0.287, 0, 0.5659], ["Zr", "4i", 0.3512, 0, 0.9526], ["Te", "4i", 0.4199, 0, 0.6186], ["Se", "4i", 0.0852, 0, 0.8379], ["Se", "4i", 0.2466, 0, 0.2175]]}}, "notes_on_the_results": {"notes": ["With a gap as narrow as this crystal's, r²SCAN can put the wrong valley lowest, as it does in Ge.", "Through its 2 Te and 2 Se, Cu1 shares edges with 1 Cu and 2 Zr, and corners with 4 Cu (Cu–Te–Cu 101 to 107°) and 2 Zr. Through its 1 Te and 3 Se, Cu2 shares a face with 1 Zr, edges with 2 Cu, and corners with 4 Cu (Cu–Se/Te–Cu 98 to 107°) and 7 Zr. Through its 1 Te and 5 Se, Zr shares a face with 1 Cu, edges with 2 Cu and 4 Zr, and corners with 9 Cu.", "The formation energy is relative to fcc Cu, ω-Zr (lower in r²SCAN than its usual form), trigonal Te and trigonal Se.", "No moments survive from a start with parallel spins.", "The band gap is indirect, from the zone-boundary point k = (1, 0, 0) to the zone-boundary point k = (0, 0, 0.5). The least direct gap lies at the zone-boundary point k = (1, 0, 0). Here k is in the reciprocal axes of the conventional cell.", "Spin–orbit coupling changes the gap by at most a third, and on average narrows the direct gaps by under a third of the least one, so the bands are taken not to be inverted by it."]}, "run_times": {"relaxation_and_ground_state": ["The learned potential PET-MAD, first guess at the structure, which DFT may not use (12 atoms): 12 s on 4 vCPUs (AMD EPYC).", "r²SCAN single point, 5 runs (12 atoms): from 12 s (60 k-points, light settings) to 30 s (160 k-points) on 4 vCPUs (AMD EPYC), summing to 93 s.", "r²SCAN relaxation (12 atoms, 80 k-points, 7 steps): 17 s on 16 vCPUs (AMD EPYC).", "r²SCAN single point with band energies, 2 runs (12 atoms, 96 k-points): 11 s (bands at 44 k-points) and 19 s (bands at 156 k-points) on 16 vCPUs (AMD EPYC).", "r²SCAN+SOC single point with band energies, 2 runs (12 atoms, 60 k-points): 19 s (bands at 11 k-points) and 21 s (with a search for the band edges over many further k-points) on 16 vCPUs (AMD EPYC).", "Together these used 30 vCPU-minutes."]}}